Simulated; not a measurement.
{"formula": "CaVSi4O11", "space_group": "Pna2_1", "property": "electronic permittivity and Born charges", "method": {"name": "HSE06 perturbation theory, with the ions held, on the structure from r²SCAN+U (U = 1 eV on V), in its magnetic order", "program": "dft", "known_error": "In our tests of HSE06 on 15 magnetic insulators, beside four in which it gave no value or didn't finish, the electronic permittivity was typically 6% from the measured one, and no crystal's mean error was much over 10%, except in two compounds of Eu, whose values were 20 and 51% too high."}, "notes": ["The indices and the reflectance, at normal incidence, hold well below the gap and above the vibrations, and the polarisability is by Clausius and Mossotti's relation. A single permittivity is a mean over directions, and the single index and the reflectance follow from the mean electronic permittivity. The principal indices are listed lowest first, and the birefringence is their spread.", "Tensors have x along a and y in the plane of a and b, and a Born tensor is that of the atom at its site's listed position, with a row for each direction of the field. An element's sites are numbered in the structure's order.", "The structure's stability wasn't tested in HSE06.", "The remaining notes are on the crystal's structure and ground state.", "r²SCAN+U can choose the wrong magnetic order, or give one to a crystal that really has none.", "A U can give moments to a compound with one d electron that really has none, as it does the metal SrVO₃, and VO₂, whose ions really pair."], "caution": "The crystal's structure or ground state is in some doubt; see the notes after the results.", "values": {"electronic_permittivity": 2.29, "refractive_index": 1.51, "principal_refractive_indices": [1.506, 1.51, 1.523], "birefringence": 0.018, "reflectance_below_the_gap": 0.042, "electronic_polarisability_Å3_per_formula_unit": 18.7, "electronic_permittivity_tensor": [[2.27, 0, 0], [0, 2.28, 0], [0, 0, 2.32]], "born_charges_e": [{"site": "Ca", "mean": 2.3, "tensor": [[2.18, 0.32, 0.06], [0.33, 2.29, 0.03], [0.05, 0.04, 2.42]]}, {"site": "V", "mean": 2.9, "tensor": [[2.62, -0.1, -0.37], [-0.3, 3.13, -0.16], [-0.36, -0.15, 2.94]]}, {"site": "Si1", "mean": 3.16, "tensor": [[3.34, 0.24, -0.26], [0.05, 3.04, -0.1], [-0.26, 0.17, 3.09]]}, {"site": "Si2", "mean": 3.2, "tensor": [[3.25, 0.37, 0.23], [0, 3.15, 0.11], [0.11, 0, 3.2]]}, {"site": "Si3", "mean": 3.25, "tensor": [[3.35, 0.28, -0.23], [0.85, 2.95, -0.41], [0.07, -0.01, 3.45]]}, {"site": "Si4", "mean": 3.2, "tensor": [[3.4, 0.38, 0.17], [0.78, 2.84, 0.44], [-0.05, 0.27, 3.36]]}, {"site": "O1", "mean": -1.7, "tensor": [[-1.31, -0.11, -0.22], [0.04, -2.6, -0.06], [-0.3, -0.1, -1.19]]}, {"site": "O2", "mean": -1.78, "tensor": [[-1.38, 0.29, 0.06], [0.35, -1.32, 0.02], [0.06, -0.01, -2.63]]}, {"site": "O3", "mean": -1.7, "tensor": [[-1.24, 0.16, 0.18], [0.27, -2.26, 0.37], [0.22, 0.5, -1.59]]}, {"site": "O4", "mean": -1.71, "tensor": [[-2.32, -0.52, 0.79], [-0.69, -1.4, 0.46], [0.71, 0.31, -1.43]]}, {"site": "O5", "mean": -1.03, "tensor": [[-0.71, -0.14, -0.27], [-0.11, -0.73, -0.24], [-0.32, -0.25, -1.66]]}, {"site": "O6", "mean": -1.7, "tensor": [[-2.34, -0.49, -0.8], [-0.66, -1.35, -0.43], [-0.73, -0.27, -1.4]]}, {"site": "O7", "mean": -1.62, "tensor": [[-2.07, -0.25, -0.49], [-0.09, -1.38, -0.33], [-0.56, -0.45, -1.41]]}, {"site": "O8", "mean": -1.69, "tensor": [[-1.99, 0.62, -0.21], [0.68, -1.87, -0.25], [-0.29, -0.25, -1.2]]}, {"site": "O9", "mean": -1.65, "tensor": [[-2.06, -0.27, 0.47], [-0.07, -1.41, 0.36], [0.59, 0.42, -1.47]]}, {"site": "O10", "mean": -1.73, "tensor": [[-1.62, 0.64, 0.42], [0.77, -2.03, -0.01], [0.59, -0.08, -1.56]]}, {"site": "O11", "mean": -1.7, "tensor": [[-1.11, -0.26, 0.07], [-0.3, -1.06, -0.04], [0.02, -0.1, -2.94]]}]}, "structure": {"cell": {"a": 9.527, "b": 12.162, "c": 8.983}, "sites": [["Ca", "4a", 0.2186, 0.0866, 0.0008], ["V", "4a", 0.0284, 0.0131, 0.302], ["Si", "4a", 0.0173, 0.7392, 0.6729], ["Si", "4a", 0.0247, 0.7417, 0.336], ["Si", "4a", 0.2322, 0.3366, 0.6748], ["Si", "4a", 0.2413, 0.3353, 0.3348], ["O", "4a", 0.041, 0.1381, 0.8423], ["O", "4a", 0.0583, 0.6924, 0.5049], ["O", "4a", 0.048, 0.1401, 0.1641], ["O", "4a", 0.0811, 0.3445, 0.7587], ["O", "4a", 0.093, 0.0492, 0.4567], ["O", "4a", 0.094, 0.3461, 0.2437], ["O", "4a", 0.1665, 0.736, 0.7597], ["O", "4a", 0.1757, 0.9499, 0.8307], ["O", "4a", 0.1783, 0.7392, 0.2581], ["O", "4a", 0.1876, 0.9527, 0.1805], ["O", "4a", 0.2025, 0.3019, 0.5042]], "relaxed_in": "r²SCAN+U (U = 1 eV on V)", "starting_structure": "a calculated one from the Materials Project"}, "ground_state": {"method": "r²SCAN+U", "program": "dft", "energy_above_hull_meV_per_atom": 59, "magnetic_order": "antiferromagnetic", "kind_of_order_is_decided_in_this_method": false}, "notes_on_the_results": {"notes": ["The remaining notes are on the crystal's structure and ground state.", "The magnetic order is undecided, since the lowest states are too close to rank with confidence.", "The gap depends on the order: in r²SCAN+U and on the same k-points, another state, with a net moment of 1.0 μB per formula unit, has a gap that is 0.07 eV narrower."]}, "run_times": {"this_property": ["HSE06 single point (68 atoms, 4 k-points, spin-polarised): 32 min on 16 vCPUs (Intel Xeon).", "HSE06 DFPT permittivity and Born charges with their ground state (68 atoms, 4 k-points, further k-points of its own for the field's response, spin-polarised): 29 min on 32 vCPUs (Intel Xeon).", "Together these used 24 vCPU-hours."]}}